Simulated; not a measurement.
{"formula": "Ta0.5W0.5", "space_group": "Im-3m", "property": "random alloy", "of": {"alloy": "Ta1-xWx", "x": 0.5}, "method": {"name": "r²SCAN on a special quasirandom cell of 60 atoms, at 0 K and without the entropy of mixing", "program": "The DFT code, and icet 4.0 for the arrangement", "known_error": "In our tests on six alloys of two metals, the mixing energy missed the measured or fitted one by 17 meV per atom on average, and by 48 in Cu–Au."}, "notes": ["Neither end member was found to have moments, and the cell was calculated without spin.", "The distances are means over each shared site's 8 nearest atoms.", "The formation energy is relative to bcc Ta and bcc W."], "caution": "Some of these results are doubtful; see the notes after them.", "structure": {"cell": {"a": 3.228}, "sites": [[{"Ta": 0.5, "W": 0.5}, "2a", 0, 0, 0]], "relaxed_in": "r²SCAN", "starting_structure": "one between the relaxed Ta and W, both begun in the structure of Ta, which is a measured one from the Crystallography Open Database"}, "values": {"mixing_energy_meV_per_atom": -72.1, "interaction_parameter_eV_per_shared_site": -0.288, "formation_energy_eV_per_atom": -0.072, "density_g_per_cm3": 18.01, "volume_Å3_per_atom": 16.82, "volume_above_vegards_law_percent": -0.8, "mean_nearest_neighbour_distances_Å": {"Ta–Ta": 2.83, "Ta–W": 2.79, "W–W": 2.77}}, "ground_state": {"method": "r²SCAN", "program": "dft", "energy_above_hull_meV_per_atom": 34}, "notes_on_the_results": {"notes": ["Among measured and predicted phases the hull is of TaW (Imma), and lies 106 meV per atom below the end members in this structure, from which the mixing energy is taken.", "The mixing energy takes the end members on the cell's own k-points, and would be −70.8 meV per atom with them on their usual meshes. In our tests on small cells of metals, the k-points left errors of up to 4 meV per atom in the mixing energy.", "The structure is the supercell's average, in Ta's symmetry, and the atoms lie up to 0.07 Å from its sites. A learned potential took the relaxation's first steps, and DFT finished it.", "The crystal lies 34 meV per atom above another structure of this formula, one from OQMD in space group Imma. That structure has a formation energy of −0.107 eV per atom and 16.8 Å³ per atom, and is listed with 4 atoms in its primitive cell. On its own mesh of k-points, that structure's gap is zero in r²SCAN."]}, "run_times": {"this_property": ["r²SCAN single point, 12 runs: from 1 s (1 atom, 15×15×15 k-mesh, light settings) to 13 s (1 atom, 6,000 k-points) on 4 vCPUs (Intel Xeon), summing to 52 s.", "r²SCAN single point (60 atoms, 100 k-points): 5.8 min on 16 vCPUs (Intel Xeon).", "r²SCAN relaxation, 4 runs (1 atom, 4 steps): from 4 s (18×18×18 k-mesh) to 7 s (23×23×23 k-mesh) on 4 vCPUs (Intel Xeon), summing to 22 s.", "r²SCAN relaxation (60 atoms, 48 k-points, 5 steps): 19 min on 16 vCPUs (Intel Xeon).", "r²SCAN single point with band energies, 2 runs (1 atom, 14×14×14 k-mesh): 2 s (bands at 376 k-points) and 5 s (bands at 413 k-points) on 4 vCPUs (Intel Xeon).", "r²SCAN single point with density of states (1 atom, 20×20×20 k-mesh): 2 s on 4 vCPUs (Intel Xeon).", "r²SCAN+SOC single point with density of states (1 atom, 20×20×20 k-mesh): 8 s on 4 vCPUs (Intel Xeon).", "The learned potential PET-MAD, first guess at the structure, which DFT may not use (1 atom): 16 s on 4 vCPUs (AMD EPYC).", "The learned potential PET-MAD, relaxations of the shaken end members, with the choice of their supercell (60 atoms): 32 s on 4 vCPUs (AMD EPYC).", "icet and the learned potential PET-MAD, search for a special quasirandom structure, and its relaxation to start DFT from (60 atoms): 38 s on 4 vCPUs (AMD EPYC).", "Together these used 6.8 vCPU-hours.", "Of these, the runs added for a random alloy's supercell used 6.8 vCPU-hours.", "Its runs, timed or not, include those on its pure end members."]}}